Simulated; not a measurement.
{"formula": "Mg4MnO5", "space_group": "C2/m", "property": "surface energy and band edges", "of": {"face": "(1 0 1)", "termination": "Mg4MnO5, with Mg4MnO5 at 2.13 Å beneath it as cut"}, "method": {"name": "r²SCAN+U (U = 1.7 eV on Mn) on a slab, with HSE06 for the band edges that are marked so", "program": "dft", "known_error": "Magnets with a gap are untested, and on ten faces of other crystals ionisation energies were on average 0.8 eV too low in r²SCAN and 0.4 eV off in HSE06, and up to 1.7 and 1.1 too low. No slab in those tests had a U."}, "notes": ["The slab was started in the crystal's magnetic order, and no other was tried at the face.", "The band edges are the crystal's own, and leave out the face's states in the gap.", "The moments are sizes, for each element's outermost atoms, however deep those lie. Each is within a sphere whose radius is about 0.4 of its atom's shortest bond, so a change in that bond at the face changes the value by that alone.", "The cut breaks 17.7 Mg–O (2.09 to 2.15 Å) and 4.4 Mn–O (2.17 Å) bonds per nm², for the two new faces together.", "With a U, the d or f electrons at a face may have several states, and no other was sought.", "The slab is bare and stoichiometric. A learned potential (PET-OMat) chose its cut and starting positions, from which r²SCAN+U relaxed it, with its middle held. A reconstruction may have been missed.", "The remaining notes are on the crystal's structure and ground state.", "In our tests on oxides of divalent Mn or Ni, the gap in r²SCAN with a U was mostly too narrow, by up to 1.8 eV.", "r²SCAN+U can choose the wrong magnetic order, or give one to a crystal that really has none."], "caution": "Some of these results are doubtful; see the notes after them.", "structure": {"cell": {"a": 10.002, "b": 3.003, "c": 7.392, "beta": 119.58}, "sites": [["Mg", "4i", 0.2003, 0, 0.7976], ["Mg", "4i", 0.401, 0, 0.5989], ["Mn", "2a", 0, 0, 0], ["O", "2c", 0, 0, 0.5], ["O", "4i", 0.2032, 0, 0.3067], ["O", "4i", 0.395, 0, 0.1066]], "relaxed_in": "r²SCAN+U (U = 1.7 eV on Mn)", "starting_structure": "a calculated one from the Alexandria database", "slab": {"atoms": 160, "thickness_A": 17.0, "surface_cell": {"a": 6.01, "b": 15.09, "gamma": 90.0}}}, "values": {"surface_energy_J_per_m2": 1.0, "ionisation_energy_eV": 3.72, "electron_affinity_eV": 0.43, "ionisation_energy_hse06_eV": 4.29, "electron_affinity_hse06_eV": 0.18, "gap_at_face_eV": 2.35, "empty_surface_states_below_conduction_bottom_eV": 0.95, "tensile_surface_stress_averaged_over_directions_N_per_m": 3.6, "outer_atoms_move_out_from_slab_middle_A": {"O": 0.01, "Mg": -0.05, "Mn": 0.06}, "moment_within_spheres_of_topmost_atoms_μB": {"Mn": 4.21}, "their_moment_within_spheres_in_the_crystal_μB": {"Mn": 4.21}}, "ground_state": {"method": "r²SCAN+U", "program": "dft", "energy_above_hull_meV_per_atom": 16, "magnetic_order": "antiferromagnetic"}, "notes_on_the_results": {"notes": ["The lowest of the face's empty states lies only 1.38 eV under the vacuum level, and so may reach well outside the face."]}, "run_times": {"this_property": ["The learned potential PET-OMat, first guess at the structure, which DFT may not use (20 atoms): 9 s on 4 vCPUs (AMD EPYC).", "The learned potential PET-OMat, screening and relaxations of candidate slabs, 5 runs: from 12 s (at most 96 atoms) to 2.8 min (at most 96 atoms, 9 faces) on 16 vCPUs, summing to 7.6 min.", "r²SCAN+U relaxation in a fixed cell, 8 runs (6 k-points, spin-polarised, cell with vacuum): from 73 s (100 atoms, 4 steps) to 4.5 min (160 atoms, 4 steps) on 16 vCPUs (Intel Xeon), summing to 19 min.", "r²SCAN+U single point, 15 runs (spin-polarised): from 6 s (20 atoms, 72 k-points) to 2.1 min (120 atoms, 8 k-points, cell with vacuum) on 16 vCPUs, summing to 12 min.", "r²SCAN+U single point with band energies, 4 runs (bands at 17 k-points, spin-polarised, cell with vacuum): from 2.0 min (120 atoms, 8 k-points) to 9.3 min (160 atoms, 6 k-points) on 16 vCPUs, summing to 24 min.", "r²SCAN+U single point with band energies, 2 runs (20 atoms, 36 k-points, bands at 1 k-point, spin-polarised): 8 to 9 s each on 4 vCPUs (AMD EPYC).", "HSE06 single point with band energies (20 atoms, 36 k-points, bands at 2 k-points, spin-polarised): 19 s on 16 vCPUs (AMD EPYC).", "HSE06 single point, 4 runs (spin-polarised, cell with vacuum): from 3.4 min (100 atoms, 2 k-points) to 4.8 min (80 atoms, 4 k-points) on 16 vCPUs (Intel Xeon), summing to 16 min.", "Together these used 21 vCPU-hours.", "These runs were for 4 cuts of its faces together."]}}